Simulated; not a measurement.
{"formula": "RbAgBiF5", "space_group": "C2/c", "property": "electric field gradients and quadrupole couplings", "method": {"name": "r²SCAN", "program": "dft", "known_error": "In our tests on 74 crystals, 83 quadrupole couplings of various elements lay typically 10% from the measured ones, and within 25% four times in five, though small ones can be far off."}, "notes": ["The gradients are for atoms at rest. Vzz is the tensor's principal value of largest size. A coupling is the size of eQVzz/h, for the isotope's tabulated quadrupole moment Q (Stone, IAEA, INDC(NDS)-0833, 2021, and for Bi arXiv:2503.19488). A site's number counts its element's sites in the structure's order. The gradients are calculated with harder PAW data than usual, which can change the gradients at elements other than Bi by about a tenth.", "Spin–orbit coupling is left out, which can move the gradients at and beside Bi. In our tests it moved some heavy elements' by next to nothing, and Bi's in Bi₂Se₃ by over half.", "The remaining notes are on the crystal's structure and ground state.", "r²SCAN puts Cu's and Ag's filled d levels too high, so such a compound's gap is typically 1 to 2 eV too narrow, and can close.", "With spin–orbit coupling a gap in r²SCAN is usually too narrow, so it needn't be nearer the real one than the gap without."], "structure": {"cell": {"a": 7.11, "b": 11.017, "c": 8.31, "beta": 103.07}, "sites": [["Rb", "4e", 0, 0.3483, 0.25], ["Ag", "4e", 0, 0.664, 0.25], ["Bi", "4a", 0, 0, 0], ["F", "4e", 0, 0.0879, 0.25], ["F", "8f", 0.1088, 0.1808, 0.6044], ["F", "8f", 0.1883, 0.4431, 0.9672]], "relaxed_in": "r²SCAN", "starting_structure": "a calculated one from the Alexandria database"}, "values": {"sites": {"Rb": {"Vzz_1e21_V_per_m2": -4.76, "asymmetry": 0.27, "isotope": "87Rb", "quadrupole_coupling_size_MHz": 15.4, "highest_NQR_line_MHz": 7.77}, "Ag": {"Vzz_1e21_V_per_m2": 7.84, "asymmetry": 0.2}, "Bi": {"Vzz_1e21_V_per_m2": 19.3, "asymmetry": 0.35, "Vzz_axis": "towards a neighbouring F", "isotope": "209Bi", "quadrupole_coupling_size_MHz": 197, "highest_NQR_line_MHz": 32.5}, "F1": {"Vzz_1e21_V_per_m2": 5.44, "asymmetry": 0.54}, "F2": {"Vzz_1e21_V_per_m2": 6.37, "asymmetry": 0.11}, "F3": {"Vzz_1e21_V_per_m2": 6.09, "asymmetry": 0.49}}}, "ground_state": {"method": "r²SCAN", "program": "dft", "energy_above_hull_meV_per_atom": 92, "magnetic_order": "none"}, "notes_on_the_results": {"notes": ["By Löwdin's projections, Bi's p orbital along the axis of Vzz holds 0.41 electrons, and the two across it 0.42 each on average. These counts move charge from anions to cations, so they compare only between sites with like neighbours, and to about 0.03 electron. In our tests an imbalance of under 0.2 electron followed the gradient poorly."]}, "run_times": {"this_property": ["r²SCAN single point with electric field gradients (16 atoms, 135 k-points, 800 eV cutoff): 25 s on 16 vCPUs (Intel Xeon).", "r²SCAN single point (16 atoms, 135 k-points): 14 s on 16 vCPUs (Intel Xeon).", "Together these used 10 vCPU-minutes."]}}